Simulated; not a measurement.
{"reaction": "SiMe2Cl2 + H2O → SiMe2Cl(OH) + HCl", "what": "Exchange of Cl in dichlorodimethylsilane with H2O, in the gas", "ligands": {"Me": "methyl", "OH": "hydroxo"}, "about": "Each species is calculated as one uncharged molecule in vacuum, in its lowest form found, whatever its form in a real solid, liquid or vapour. Molecules are chosen to fill series, and some have never been made.", "series": ["Exchange of X in SiMe2X2 with H2O, in the gas", "Exchange of Cl in SiMe2Cl2 with a co-reactant, in the gas"], "method": {"program": "The DFT code, in Gaussian basis sets, with all electrons and scalar relativity (X2C).", "structures": "Shapes, conformers and spins were searched with the learned potential OrbMol-v2. The lowest few of each spin were then relaxed in PBE0-D3(BJ), which also gave the harmonic vibrations. That used x2c-TZVPPall on C and H, and the energies' basis on other atoms.", "energies": "Single points on those structures, each with a search for lower electronic states, in x2c-TZVPPall (quadruple zeta from K on) with added diffuse functions, and with no counterpoise correction. Open shells are unrestricted, and so is a singlet where that lowers it. Each species has the spin that is lowest in ωB97M-V, which is the main method. ωB97M(2) is a double hybrid.", "CCSD(T)": "On restricted Hartree–Fock orbitals, in x2c-TZVPPall, plus MP2's change on going to x2c-QZVPPall with added diffuse functions. Hf to Hg instead have cc-pwCVTZ-PP and cc-pwCVQZ-PP, with core potentials. The valence is correlated, with any shells just under it, and the rest is frozen. It isn't extrapolated to a complete basis.", "thermal_terms": "An ideal gas at 1 bar, of rigid rotors with PBE0-D3(BJ)'s unscaled harmonic vibrations. The entropy of modes under about 100 cm⁻¹ is damped by Grimme's formula. Only one conformer counts, so entropies and free energies of floppy molecules are rough. All the methods share these terms, and the spin–orbit shift.", "charges_and_bond_orders": "Intrinsic charges and spin populations come from the DFT code's own form of intrinsic atomic orbitals, and bond orders are Wiberg–Mayer indices in similar orbitals.", "spin_orbit_coupling": "Only degenerate radicals' first-order lowering is counted, from their PBE0 orbitals, or for a free atom from the DFT code's built-in PBE atom."}, "check_against_measurements": "On 30 measured exchange enthalpies (nearly all the mean, per ligand, of replacing all of a centre's halides, methyls or hydrides with HF or water), ωB97M-V is off by a mean of 5 kJ/mol (11%), and passes the marks that were set beforehand. Its changes between like molecules are 19% off, and 58 of the 58 clear ones have the right sign. The other methods' mean errors are PBE0-D3(BJ) 15% on 32, r²SCAN-D4 10% on 32, ωB97M(2) 9.7%, CCSD(T) 7.6%. Cases that the two ωB97M functionals were probably fitted to don't count for those.", "check_of_the_search": "Of 139 random reactions that were searched again, with 2.5 times the effort and other random starts, 0 of 263 species and 2 of 32 saddles came out over 4 kJ/mol lower. The largest fall in a barrier was 41 kJ/mol (13%). The reaction enthalpies moved by a mean of 0.1 kJ/mol (0.04%). That leaves out 1 whose repeat hadn't ended.", "products_less_reactants": {"enthalpy_at_298_K_kJ_per_mol": {"ωB97M-V": -4.5, "PBE0-D3(BJ)": 1.2, "r²SCAN-D4": -5.0, "ωB97M(2)": -5.0, "CCSD(T)": -6.6}, "agreement": "The 5 values leave its sign open, as at least one is within 4 kJ/mol of zero. They span 8 kJ/mol, or 172% of ωB97M-V's.", "its_parts_kJ_per_mol": {"ωB97M-V electronic energy": 2.2, "spin–orbit shift": 0.0, "PBE0-D3(BJ) zero-point energy": -6.2, "heating to 298 K": -0.5}, "PBE0-D3(BJ)_entropy_at_298_K_J_per_mol_K": 8, "ωB97M-V_Gibbs_energy_at_1_bar_kJ_per_mol": {"298 K": -7, "500 K": -9, "700 K": -11}, "D3(BJ)_dispersion's_part_of_PBE0's_value_kJ_per_mol": 2.7}, "barrier": {"path": "One step, in the reactant's spin, in which one molecule of the co-reactant binds to the centre, and passes a hydrogen to the leaving ligand's donor atom. No other mechanism was searched, and one may be faster. Any complex of the two reactants isn't calculated here. Where a Lewis acid meets a base such as NH3 or H2O, the barrier from their complex can be higher by 100 kJ/mol or more.", "search": "It's the lowest found in 16 tries with the learned potential OrbMol-v2, refined in PBE0-D3(BJ). Only the potential's own saddle, which lies close by, was followed downhill to both sides.", "check_against_measurements": "This kind of step is unchecked, as the check had no such case. A check on 9 measured activation energies (of β-hydride elimination from alkyls of B, Al and Ga, and of the decay of SiH4, Si2H6 and GeH4) missed its marks, as only 5 gave a saddle in PBE0. With ωB97M-V added for such saddles, 9 of the same cases give one, and ωB97M-V is off by a mean of 10 kJ/mol (6.3%), and most on Si2H6, whose saddle lies under its products. Its changes between like molecules are 83% off, and too few are clear for a verdict.", "from_the_separate_reactants_to_the_saddle_without_tunnelling": {"enthalpy_at_298_K_kJ_per_mol": {"ωB97M-V": 61.9, "PBE0-D3(BJ)": 60.6, "r²SCAN-D4": 57.5, "ωB97M(2)": 68.4, "CCSD(T)": 71.6}, "agreement": "The 5 values agree on its sign. They span 14 kJ/mol, or 23% of ωB97M-V's.", "its_parts_kJ_per_mol": {"ωB97M-V electronic energy": 61.4, "spin–orbit shift": 0.0, "PBE0-D3(BJ) zero-point energy": 6.4, "heating to 298 K": -5.8}, "PBE0-D3(BJ)_entropy_at_298_K_J_per_mol_K": -148, "ωB97M-V_Gibbs_energy_at_1_bar_kJ_per_mol": {"298 K": 106, "500 K": 137, "700 K": 169}, "D3(BJ)_dispersion's_part_of_PBE0's_value_kJ_per_mol": -8.2}, "saddle_in_PBE0-D3(BJ)": {"imaginary_wavenumber_cm⁻¹": 164, "breaking": [{"bond": "O–H", "length_Å": 1.029, "order": 0.59}, {"bond": "Si–Cl", "length_Å": 2.568, "order": 0.32}], "forming": [{"bond": "Cl–H", "length_Å": 1.833, "order": 0.23}, {"bond": "Si–O", "length_Å": 1.814, "order": 0.52}], "moving_hydrogen's_intrinsic_charge_e": 0.39, "centre's_intrinsic_charge_e": 1.31, "atoms_Å": "Si 0.000 0.000 0.000; C 0.843 -0.510 -1.567; H 0.119 -0.909 -2.274; H 1.372 0.343 -1.993; H 1.572 -1.296 -1.359; C -1.584 0.944 0.072; H -1.401 1.985 -0.197; H -1.974 0.917 1.091; H -2.326 0.503 -0.590; Cl 1.414 1.436 0.733; Cl -1.312 -2.203 -0.141; O 0.311 -0.977 1.497; H -0.150 -1.858 1.233; H 1.213 -0.997 1.836"}}, "rates": {"method": "Transition-state theory for this one path, with no tunnelling or recrossing, for a free precursor molecule in 100 Pa of the co-reactant. It's capped where the step or its reverse would outrun the collisions of hard spheres 5 Å across. Where the two bind by over about 90 kJ/mol, most of the precursor can be held as their complex, and reacts more slowly than this. It's the forward rate alone, in the high-pressure limit, so a small molecule at a reactor's pressure can be far slower, and a surface far faster. The rates aren't checked against measurements, and an error of 10 kJ/mol changes one 8-fold at 300 °C. The methods share their entropies, whose error can be tenfold too, and isn't in the spread.", "200 °C": {"log10_of_the_rate_per_s": {"ωB97M-V": -4.7, "PBE0-D3(BJ)": -4.6, "r²SCAN-D4": -4.2, "ωB97M(2)": -5.4, "CCSD(T)": -5.8}, "spread_across_methods_in_powers_of_ten": 1.5, "in_ωB97M-V": {"set_by": "the saddle", "ΔH_kJ_per_mol": 61, "log10_of_the_prefactor_of_exp(−ΔH/RT)_per_s": 2.1}}, "300 °C": {"log10_of_the_rate_per_s": {"ωB97M-V": -3.5, "PBE0-D3(BJ)": -3.4, "r²SCAN-D4": -3.1, "ωB97M(2)": -4.1, "CCSD(T)": -4.4}, "spread_across_methods_in_powers_of_ten": 1.3, "in_ωB97M-V": {"set_by": "the saddle", "ΔH_kJ_per_mol": 62, "log10_of_the_prefactor_of_exp(−ΔH/RT)_per_s": 2.1}}, "400 °C": {"log10_of_the_rate_per_s": {"ωB97M-V": -2.6, "PBE0-D3(BJ)": -2.5, "r²SCAN-D4": -2.3, "ωB97M(2)": -3.1, "CCSD(T)": -3.4}, "spread_across_methods_in_powers_of_ten": 1.1, "in_ωB97M-V": {"set_by": "the saddle", "ΔH_kJ_per_mol": 62, "log10_of_the_prefactor_of_exp(−ΔH/RT)_per_s": 2.2}}}, "species": [{"species": "SiMe2Cl2", "name": "dichlorodimethylsilane", "formula": "C2H6Cl2Si", "spin": "singlet", "starts_relaxed": {"by the learned potential": 16, "by DFT, until clearly higher": 1}, "in_PBE0-D3(BJ)": {"bonds_to_the_centre": [{"ligand": "Me", "count": 2, "distances_Å": {"Si–C": 1.849}, "bond_order": 0.89, "relaxed_force_constant_N_per_m": 306, "ligand's_intrinsic_charge_e": -0.26}, {"ligand": "Cl", "count": 2, "distances_Å": {"Si–Cl": 2.059}, "bond_order": 0.88, "relaxed_force_constant_N_per_m": 268, "ligand's_intrinsic_charge_e": -0.34}], "angles_degrees": {"C–Si–C": [115], "C–Si–Cl": [109], "Cl–Si–Cl": [108]}, "centre's_charge_e": {"intrinsic": 1.2, "Bader": 2.88}, "dipole_moment_D": 2.41, "highest_filled_level_eV": -8.64, "orbital_gap_eV": 8.3, "zero_point_energy_kJ_per_mol": 203.6, "entropy_at_298_K_J_per_mol_K": 359, "strongest_harmonic_infrared_bands_[cm⁻¹,km/mol]": [[547, 119], [810, 75], [836, 128], [862, 86], [1280, 63]], "atoms_Å": "Si 0.000 0.000 0.000; C 0.774 -0.042 -1.679; H 0.045 -0.366 -2.423; H 1.137 0.951 -1.952; H 1.616 -0.735 -1.693; C -1.443 1.147 0.153; H -1.139 2.171 -0.071; H -1.846 1.118 1.166; H -2.232 0.855 -0.543; Cl 1.432 0.557 1.372; Cl -0.620 -1.903 0.484"}}, {"species": "H2O", "name": "water", "formula": "H2O", "smiles": "O", "spin": "singlet"}, {"species": "SiMe2Cl(OH)", "name": "chloro(hydroxy)dimethylsilane", "formula": "C2H7ClOSi", "spin": "singlet", "starts_relaxed": {"by the learned potential": 24, "by DFT, until clearly higher": 1}, "in_PBE0-D3(BJ)": {"bonds_to_the_centre": [{"ligand": "Me", "count": 2, "distances_Å": {"Si–C": 1.855}, "bond_order": 0.86, "relaxed_force_constant_N_per_m": 300, "ligand's_intrinsic_charge_e": -0.3}, {"ligand": "Cl", "count": 1, "distances_Å": {"Si–Cl": 2.077}, "bond_order": 0.84, "relaxed_force_constant_N_per_m": 249, "ligand's_intrinsic_charge_e": -0.37}, {"ligand": "OH", "count": 1, "distances_Å": {"Si–O": 1.642}, "bond_order": 0.81, "relaxed_force_constant_N_per_m": 468, "ligand's_intrinsic_charge_e": -0.45}], "angles_degrees": {"C–Si–C": [114], "C–Si–Cl": [107, 109], "C–Si–O": [107, 112], "Cl–Si–O": [109]}, "centre's_charge_e": {"intrinsic": 1.4, "Bader": 2.98}, "dipole_moment_D": 1.7, "highest_filled_level_eV": -8.42, "orbital_gap_eV": 8.04, "zero_point_energy_kJ_per_mol": 236.1, "entropy_at_298_K_J_per_mol_K": 369, "strongest_harmonic_infrared_bands_[cm⁻¹,km/mol]": [[843, 90], [871, 279], [939, 86], [1282, 76], [3943, 88]], "atoms_Å": "Si 0.000 0.000 0.000; C 0.017 1.351 -1.272; H -0.706 1.136 -2.062; H 1.005 1.448 -1.726; H -0.239 2.311 -0.819; C -1.630 -0.218 0.842; H -1.945 0.710 1.322; H -2.394 -0.510 0.117; H -1.564 -0.996 1.604; Cl 1.428 0.506 1.421; O 0.394 -1.459 -0.641; H 1.275 -1.573 -0.995"}}, {"species": "HCl", "name": "hydrogen chloride", "formula": "HCl", "smiles": "Cl", "spin": "singlet"}], "run_times": ["search over shapes, conformers and spins, with the learned potential OrbMol-v2, 4 runs (2 to 12 atoms): 9 to 35 s each on 4 vCPUs (AMD EPYC).", "PBE0-D3(BJ) relaxations and vibrations, in the DFT code, 4 runs (2 to 12 atoms): 4 to 100 s each on 4 vCPUs (AMD EPYC).", "single points in four functionals, with PBE0's charges and bond orders, in the DFT code, 4 runs (2 to 12 atoms): 8 to 71 s each on 4 vCPUs (AMD EPYC).", "CCSD(T) in a triple-zeta basis, and MP2 in a quadruple-zeta one, in the DFT code, 3 runs (11 to 14 atoms): 26 to 71 s each on 16 vCPUs (AMD EPYC).", "CCSD(T) in a triple-zeta basis, and MP2 in a quadruple-zeta one, in the DFT code, 2 runs (2 to 3 atoms): 3 s each on 4 vCPUs (AMD EPYC).", "search for the saddle point, with the learned potential OrbMol-v2 (14 atoms): 130 s on 4 vCPUs (AMD EPYC).", "PBE0-D3(BJ) saddle search and vibrations, in the DFT code (14 atoms): 67 s on 8 vCPUs (AMD EPYC).", "single points in four functionals, with PBE0's charges and bond orders, in the DFT code (14 atoms): 58 s on 8 vCPUs (AMD EPYC)."]}